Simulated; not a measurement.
{"formula": "ZnSnF6", "space_group": "R-3", "property": "point defect", "of": {"defect": "Sb on Sn's site"}, "method": {"name": "HSE06 supercell at one k-point, with the atoms held where r²SCAN left them after a search in PBEsol, and corrected for its size", "program": "VASP 6.6.1, with our DFT code for the band gap and the permittivities, and pydefect 0.10.1 for the correction", "known_error": "Twenty donors' levels were 0.13 eV from measured ones on average, but the eight deeper than 0.1 eV were 0.3 off and the worst 1.2."}, "notes": ["Charges from +1 to −1 were calculated, in a supercell of 64 atoms whose images lie 10.3 Å apart. There, at one mean-value k-point, away from Γ, VASP relaxed ten defect structures with PBEsol, and then, with r²SCAN, the best at each charge that the defect held. A relaxation stops, often at its first step in the second functional, once it is predicted to gain under 4 meV more in the first or 8 meV in the second, and that gain is counted. One that runs out of steps may have up to 50 meV left. The size correction (after Kumagai and Oba) uses a static permittivity of 5.7 to 6.4 by axis.", "VASP then ran HSE06 on three of the defect's structures and on the perfect cell, with the atoms held. Those are the states that were stable in r²SCAN or might become so, and the hybrid hasn't tested any other charge. The valence-band top is the perfect cell's highest level, moved by r²SCAN's step from its k-point to the true top, and the gap of 6.4 eV is HSE06's by our DFT code. These values leave out spin–orbit coupling, which hardly changes the ground state's gap.", "Only the nearest neighbours are listed, so longer bonds may be left out.", "The remaining notes are on the crystal's structure and ground state.", "The gap of a halide in r²SCAN is typically 25 to 35% too narrow, by our tests."], "caution": "Some of these results are doubtful; see the notes after them.", "structure": {"cell": {"a": 5.137, "c": 13.936}, "sites": [["Zn", "3a", 0, 0, 0], ["Sn", "3b", 0, 0, 0.5], ["F", "18f", 0.0037, 0.373, 0.2488]], "relaxed_in": "r²SCAN", "starting_structure": "a calculated one from the Materials Project"}, "values": {"host_band_gap_eV": 6.36, "stable_charges": [1, -1], "further_charges_may_be_stable": true, "transition_levels": [{"charges": "+1/-1", "above_valence_band_eV": 5.05, "below_conduction_band_eV": 1.31}]}, "ground_state": {"method": "r²SCAN", "program": "our DFT code", "energy_above_hull_meV_per_atom": 0, "magnetic_order": "none"}, "notes_on_the_results": {"notes": ["As the Fermi level rises through the gap, the defect's charge goes from +1 to −1. (+1/−1) lies 5.05 eV above the valence-band top and 1.31 eV below the conduction-band bottom. It takes more than one electron at once, but there the charge 0 lies 0.04 eV higher, so near that a negative U isn't shown.", "Counting from the valence-band top, the study from r²SCAN's energies, in the same gap, has (+1/0) at 4.94 eV; (0/−1) at 5.02 eV.", "At a charge of +1, it has 6 F at 1.89 Å, where Sn had 6 F at 1.97 Å. At a charge of −1, it has 6 F at 2.16 Å, where Sn had 6 F at 1.97 Å.", "HSE06 often makes so wide a gap too narrow, by a few tenths of an eV or, in the widest, by over 2 eV, so levels may lie further from one edge or both than is given, and one just inside the true gap may be missed."]}, "run_times": {"this_property": ["Our DFT code, r²SCAN single point (8 atoms, 98 k-points): 6 s on 4 vCPUs (AMD EPYC).", "Our DFT code, HSE06 single point (8 atoms, 4×4×4 k-mesh): 11 s on 16 vCPUs (AMD EPYC).", "Our DFT code, r²SCAN single point with band energies (8 atoms, 6×6×6 k-mesh, bands at 4 k-points): 7 s on 4 vCPUs (AMD EPYC).", "Our DFT code, r²SCAN DFPT Γ-point phonons, permittivity and Born charges with their ground state (8 atoms, 98 k-points, further k-points of its own for the field's response): 11 s on 16 vCPUs (AMD EPYC).", "pydefect, finite-size charge corrections, 11 runs: 2 s each on 4 vCPUs, summing to 22 s.", "Its runs, timed or not, include those on the perfect crystal, and the semilocal search for the defect's structures."]}}